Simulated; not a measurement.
{"formula": "MgAg2Au8", "space_group": "C2/m", "property": "plasma frequency and Fermi velocity", "method": {"name": "r²SCAN", "program": "The DFT code and BoltzTraP2 26.3.1", "known_error": "In our tests on 28 metals, its plasma frequencies missed the measured ones by 13% in the median and were mostly too high, most of all in the magnets Fe and FeSn, at 1.7 and 2.6 times the measured."}, "notes": ["BoltzTraP2 interpolated the bands from 2570 irreducible k-points. The sums over the Fermi surface are at 300 K, without spin–orbit coupling. The plasma frequency is Drude's, unscreened. All electrons are taken to have one mean free path λ, which isn't calculated. Correlations that make electrons heavier are left out."], "values": {"plasma_frequency_eV": 6.94, "rms_fermi_velocity_1e5_m_per_s": 11.4, "resistivity_times_mean_free_path_1e-16_ohm_m2": 12.1, "lowest_plasma_frequency_eV": 6.61, "highest_plasma_frequency_eV": 7.12, "resistivity_times_mean_free_path_along_best_axis_1e-16_ohm_m2": 11.6, "resistivity_times_mean_free_path_along_worst_axis_1e-16_ohm_m2": 13.0}, "structure": {"cell": {"a": 14.875, "b": 4.085, "c": 6.529, "beta": 105.33}, "sites": [["Mg", "2a", 0, 0, 0], ["Ag", "4i", 0.2749, 0, 0.3677], ["Au", "4i", 0.0904, 0, 0.4452], ["Au", "4i", 0.1812, 0, 0.911], ["Au", "4i", 0.3651, 0, 0.8219], ["Au", "4i", 0.4542, 0, 0.2705]], "relaxed_in": "r²SCAN", "starting_structure": "a calculated one from the Alexandria database"}, "ground_state": {"method": "r²SCAN", "program": "dft", "energy_above_hull_meV_per_atom": 2, "magnetic_order": "none"}, "notes_on_the_results": {"notes": ["The plasma frequency is 7.12 eV at 18° from [10−1], 7.09 along b and 6.61 at 26° from [101], with a root mean square of 6.94. On their own k-mesh, these sums have 0.25 states per eV and atom at the Fermi level.", "The resistivity times λ is 11.6 × 10⁻¹⁶ Ω m² at 19° from [10−1], 11.7 along b and 13.0 at 25° from [101], with a harmonic mean of 12.1."]}, "run_times": {"this_property": ["r²SCAN single point with band energies, 9 runs (11 atoms, 240 k-points): from 17 s (bands at 121 k-points) to 90 s (bands at 320 k-points) on 16 vCPUs, summing to 6.2 min.", "BoltzTraP2, band interpolation and Boltzmann transport, 4 runs (11 atoms, 5 bands): from 9 s (121 irreducible k-points) to 35 s (2,570 irreducible k-points) on 4 vCPUs (AMD EPYC), summing to 62 s.", "Together these used 1.7 vCPU-hours."]}}